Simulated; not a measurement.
{"material": "amorphous Hf₇₅Al₂₅ oxide", "nominal_atomic_percent": {"Al": 8.7, "Hf": 26.09, "O": 65.22}, "how_its_cells_were_made": "The learned potential PET-MAD-S 1.6 cooled 6 melts of about 100 atoms (starting temperature 4100 to 4500 K) at 90 to 99 K/ps, with its pressure corrected to DFT's, to 45% of their starting temperature, and then to 300 K in a few ps. VASP, in r²SCAN+rVV10 without spin, then relaxed each glass's atoms and volume at 0 K. Springs kept the hot anions from pairing. So fast a quench leaves more disorder than a real glass has, and the composition may really crystallise or unmix.", "cells": 6, "density": {"method": "The volume that VASP's r²SCAN+rVV10 gave after the learned potential's quench.", "known_error": "It was 4% from the measured density (root mean square) in 45 oxide glasses and dense films.", "g_per_cm3": 8.17}, "thermal_conductivity": {"method": "Calculated by the harmonic theory of Allen and Feldman, in r²SCAN+rVV10 without spin, by our plane-wave PAW DFT code. That relaxed each cell's atoms again at its volume, to 0.003 eV/Å, and found its force constants by perturbation theory, at 500 eV and Γ. They were interpolated to 4×4×4 wavevectors, with the long-ranged forces of the Born charges. A mode's diffusivity sums its couplings to the others by the heat flux, and we gave that sum's delta function a Gaussian's standard deviation of 1.2 to 1.3 meV, which is four spacings of the lower half of the modes. The modes have Bose–Einstein statistics, and the structure is frozen at every temperature. Anharmonicity, the long free paths of sound waves, any electrons' heat and a film's interfaces are left out.", "known_error": "It usually reads low, and it failed its check on films. For about 55 bulk oxide glasses at room temperature, it gave a median 0.8 of the measured value, and 0.65 to 1.1 for eight in ten. About a quarter of those were measured as diffusivities, which we multiplied by our own heat capacities. For 19 oxide and nitride films the median was 0.8 too, but that range was 0.5 to 1.6, and it predicted the changes between one laboratory's films no better than assuming none. In–Zn and In–Ga–Zn oxides read 0.45 to 0.75, and no oxide of Hf or Zr could be checked. Other temperatures are nearly unchecked, and the cold values can be much lower still, as Si₃N₄'s was at 100 K.", "numerical_tests": "In tests on three to fourteen oxide cells each, other k-points, a higher cutoff or HSE06 moved the value at 300 K by under 2%. Twice the atoms moved Al₂O₃'s by 2%, and SiO₂'s by −1 ± 8%. VASP's force constants, with our own sum, agreed within 3% in two cells.", "at_300_k_w_per_m_k": 0.829, "its_standard_error_over_the_cells": 0.02, "by_cell_at_300_k_w_per_m_k": {"1": 0.897, "2": 0.807, "3": 0.787, "4": 0.766, "5": 0.867, "6": 0.852}, "thermal_diffusivity_at_300_k_mm2_per_s": 0.33, "by_temperature_w_per_m_k": {"100 K": 0.381, "150 K": 0.54, "200 K": 0.666, "250 K": 0.76, "300 K": 0.829, "400 K": 0.918, "500 K": 0.968, "600 K": 0.998}}, "minimum_thermal_conductivity": {"method": "Cahill and Pohl's formula, for comparison, with the speeds of sound from Voigt's averages of VASP's r²SCAN+rVV10 elastic constants. For those a learned potential proposed how the ions follow a strain.", "known_error": "For about 75 oxides and nitrides, the value at 300 K was a median 1.0 times the measured one, and 0.7 to 1.6 for eight in ten. Such cells' Young's moduli average about a fifth under the measured ones, so the speeds are probably a tenth low.", "longitudinal_and_transverse_speeds_km_per_s": [5.02, 2.64], "at_300_k_w_per_m_k": 0.97, "at_high_temperature_w_per_m_k": 1.1}, "thermodynamics": {"method": "Our harmonic sums over the same r²SCAN+rVV10 modes of our DFT code, at constant volume.", "known_error": "They weren't checked against measurements. They leave out anharmonicity, expansion, the glass transition and the configurational entropy.", "heat_capacity_j_per_g_k": {"100 K": 0.122, "150 K": 0.186, "200 K": 0.238, "250 K": 0.278, "300 K": 0.308, "400 K": 0.347, "500 K": 0.37, "600 K": 0.384}, "vibrational_entropy_at_300_k_j_per_k_and_mole_of_atoms": 18.8, "zero_point_energy_mev_per_atom": 72.6}, "vibrations": {"method": "Our sums over the same harmonic r²SCAN+rVV10 modes and Allen–Feldman diffusivities of our DFT code, with the cells pooled. A participation ratio is 1 where all atoms share a mode's energy equally.", "known_error": "They weren't checked against measurements. In four cells of various glasses, VASP's wavenumbers agreed within about 5 cm⁻¹ (root mean square). So small a cell describes the lowest band poorly, and overstates a localised mode's participation ratio.", "columns": ["per cent of the modes", "their mean diffusivity in mm²/s", "per cent of the conductivity at 300 K", "their mean participation ratio at Γ", "per cent of the infrared intensity at Γ, by the Born charges of every cell"], "by_wavenumber_per_cm": {"0 to 50": [1.5, 0.918, 5.5, 0.15, 0.1], "50 to 100": [7.2, 0.463, 13.7, 0.22, 0.6], "100 to 150": [9.2, 0.358, 13.2, 0.24, 1.2], "150 to 200": [8.2, 0.317, 10.2, 0.32, 2.8], "200 to 250": [7.6, 0.271, 7.8, 0.36, 5.5], "250 to 300": [6.6, 0.288, 6.8, 0.37, 8.9], "300 to 350": [6.9, 0.31, 7.3, 0.36, 11.5], "350 to 400": [6.8, 0.317, 6.8, 0.37, 10.4], "400 to 450": [6.9, 0.312, 6.4, 0.36, 11.1], "450 to 500": [6.8, 0.302, 5.6, 0.33, 9.7], "500 to 550": [6.4, 0.289, 4.6, 0.32, 9.9], "550 to 600": [5.9, 0.28, 3.8, 0.3, 8.6], "600 to 650": [4.3, 0.28, 2.5, 0.28, 5.0], "650 to 700": [3.9, 0.281, 2.0, 0.27, 3.6], "700 to 750": [3.9, 0.28, 1.8, 0.25, 3.6], "750 to 800": [3.5, 0.246, 1.2, 0.2, 2.7], "800 to 850": [2.5, 0.171, 0.5, 0.13, 2.3], "850 to 900": [1.3, 0.092, 0.1, 0.07, 1.2], "900 to 950": [0.5, 0.066, 0.0, 0.03, 0.8], "950 to 1000": [0.2, 0.048, 0.0, 0.02, 0.4]}}, "dielectric_response": {"method": "Perturbation theory in r²SCAN+rVV10 by our DFT code, on a shifted 2×2×2 mesh, with the ions' part from the harmonic modes at Γ. One soft mode can dominate that part in a cell, so these are medians over every cell.", "known_error": "These weren't themselves checked against measurements. In 356 oxide cells both constants were a median 2% above those of a method in VASP, whose static constant erred by about 25% against measured oxides. That one was 1.6 to 1.8 times too high for five of nine films with much La or Zr, and only 0.4 to 0.6 of the four highest measured constants, those of Nb₂O₅, SrTa₂O₆, LaLuO₃ and a bismuth borate.", "electronic_dielectric_constant": 4.02, "static_dielectric_constant": 15.8, "mean_born_charges_e": {"Al": 3.04, "Hf": 4.84, "O": -2.34}}, "run_times": ["r²SCAN+rVV10 relaxation, perturbation theory with a field and Allen–Feldman sums in our DFT code, 6 runs (98 to 103 atoms): 604 to 896 s each on 16 vCPUs (AMD EPYC)."]}